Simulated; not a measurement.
{"formula": "CaY5Mg6", "space_group": "Immm", "property": "plasma frequency and Fermi velocity", "method": {"name": "r²SCAN", "program": "The DFT code and BoltzTraP2 26.3.1", "known_error": "In our tests on 28 metals, its plasma frequencies missed the measured ones by 13% in the median and were mostly too high, most of all in the magnets Fe and FeSn, at 1.7 and 2.6 times the measured."}, "notes": ["BoltzTraP2 interpolated the bands from 2002 irreducible k-points. The sums over the Fermi surface are at 300 K, without spin–orbit coupling. The plasma frequency is Drude's, unscreened. All electrons are taken to have one mean free path λ, which isn't calculated. Correlations that make electrons heavier are left out.", "These are the figures of the magnetic order that is given, and can change much with that order.", "The remaining notes are on the crystal's structure and ground state.", "r²SCAN can give a metal moments that are too large, or that the real one lacks, and can choose the wrong order."], "values": {"plasma_frequency_eV": 3.01, "rms_fermi_velocity_1e5_m_per_s": 3.59, "resistivity_times_mean_free_path_1e-16_ohm_m2": 20.8, "lowest_plasma_frequency_eV": 2.93, "highest_plasma_frequency_eV": 3.12, "resistivity_times_mean_free_path_along_best_axis_1e-16_ohm_m2": 19.3, "resistivity_times_mean_free_path_along_worst_axis_1e-16_ohm_m2": 22.6, "spin_polarisation_of_current_percent": 1}, "structure": {"cell": {"a": 5.436, "b": 7.671, "c": 16.279}, "sites": [["Ca", "2a", 0, 0, 0], ["Y", "2d", 0.5, 0, 0.5], ["Y", "4i", 0, 0, 0.3326], ["Y", "4j", 0.5, 0, 0.1665], ["Mg", "4h", 0, 0.243, 0.5], ["Mg", "8l", 0, 0.2526, 0.1681]], "relaxed_in": "r²SCAN", "starting_structure": "a calculated one from the Alexandria database"}, "ground_state": {"method": "r²SCAN", "program": "dft", "energy_above_hull_meV_per_atom": 9, "magnetic_order": "ferromagnetic"}, "notes_on_the_results": {"notes": ["The plasma frequency is 3.12 eV along a, 2.98 along b and 2.93 along c, with a root mean square of 3.01.", "The resistivity times λ is 19.3 × 10⁻¹⁶ Ω m² along a, 20.7 along b and 22.6 along c, with a harmonic mean of 20.8.", "The mean plasma frequency is 2.14 eV for the majority spin and 2.12 eV for the minority spin, which add in squares. In these sums the two spins have 0.38 and 0.39 states per eV and atom, with root-mean-square velocities of 3.63 and 3.54 × 10⁵ m/s. With one relaxation time, the current's spin polarisation is 1%, in favour of the majority spin."]}, "run_times": {"this_property": ["r²SCAN single point with band energies, 10 runs (12 atoms, 243 k-points, spin-polarised): from 41 s (bands at 48 k-points) to 1.7 min (bands at 1,001 k-points) on 16 vCPUs, summing to 11 min.", "BoltzTraP2, band interpolation and Boltzmann transport, 5 runs (12 atoms, 16 bands): from 6 s (48 irreducible k-points) to 38 s (2,002 irreducible k-points) on 4 vCPUs (AMD EPYC), summing to 62 s.", "Together these used 2.9 vCPU-hours."]}}